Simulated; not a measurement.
{"formula": "KSmPdO3", "space_group": "C2/m", "property": "Bader charges", "method": {"name": "r²SCAN, with Bader's analysis of the density", "program": "our DFT code", "known_error": "In our tests on ten compounds of lanthanides with 4f in the core, our DFT code's charge on the lanthanide was 0.03 to 0.08 e higher than VASP's, and no other element's differed by more."}, "notes": ["Sites are numbered by element in the order of the structure's list, and are given only where an element's atoms differ by 0.05 e or more.", "A Bader charge is not an oxidation state: in a salt it's usually smaller, and in an alloy it also counts how the atoms share the space.", "Our own script averages the atoms' charges, and gives any maximum of the density on a bond between two like atoms of a non-metal or metalloid to those atoms.", "The remaining notes are on the crystal's structure and ground state.", "Sm is calculated as trivalent, with its 4f electrons held in the core, so their moment and levels are left out. Its PAW file is pslibrary's, regenerated with an added f projector that was set by agreement with VASP.", "Sm's empty 4f level may really lie below the conduction band, and narrow the gap."], "caution": "The crystal's structure or ground state is in some doubt; see the notes after the results.", "values": {"mean_charges_e": {"K": 0.82, "Sm": 2.16, "Pd": 0.75, "O": -1.24}, "charges_of_unlike_sites_e": {"O1": -1.17, "O2": -1.3, "O3": -1.25}, "mean_basin_volumes_Å3": {"K": 18.6, "Sm": 15.4, "Pd": 17.0, "O": 13.6}}, "structure": {"cell": {"a": 13.119, "b": 3.922, "c": 7.361, "beta": 104.68}, "sites": [["K", "4i", 0.1433, 0, 0.0642], ["Sm", "4i", 0.1496, 0, 0.5774], ["Pd", "4i", 0.4933, 0, 0.7252], ["O", "4i", 0.0063, 0, 0.309], ["O", "4i", 0.3305, 0, 0.6325], ["O", "4i", 0.3474, 0, 0.2239]], "relaxed_in": "r²SCAN", "starting_structure": "a measured one from the Crystallography Open Database"}, "ground_state": {"method": "r²SCAN", "program": "our DFT code", "energy_above_hull_meV_per_atom": 0, "magnetic_order_without_4f_moments": "none"}, "notes_on_the_results": {"notes": ["The remaining notes are on the crystal's structure and ground state.", "In our tests on compounds of Rh, Ir, Pd, Pt or Au with oxygen or a halogen, so narrow a gap in r²SCAN was typically 45 to 65% narrower than HSE06's, which may itself be too wide."]}, "run_times": {"this_property": ["Our DFT code, r²SCAN single point with Bader charges (12 atoms, 225 k-points): 27 s on 4 vCPUs (AMD EPYC)."]}}